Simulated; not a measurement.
{"formula": "Eu2(C4O4)2(C2O4)·4H2O", "space_group": "P2_1/c", "property": "magnetic ground state among collinear orders", "method": {"name": "r²SCAN+rVV10", "program": "dft", "known_error": "On compounds whose moments are Eu's in our tests, it told rightly whether a magnet has a net moment or is an antiferromagnet in 40 of 65, gave a net moment to 25 of the 51 antiferromagnets, and gave moments to all 6 that have no magnetic order. Its competing phases and elements may have used any of our builds. Put on one zero, their energies agreed within 0.13 meV per atom in nine of ten, but about one magnetic run in fifty ended in another state."}, "notes": ["The formula unit of a net moment is EuH₄C₅O₈.", "The moments are spins alone, and a site's is that within a sphere whose radius is about 0.4 of its atom's shortest bond.", "A label such as O7 counts that element's sites, in the structure's order.", "r²SCAN puts Eu's filled 4f levels too high, which narrows the gap of a compound of divalent Eu or closes it, and its volume can be 5% too small. It also binds trivalent Eu too weakly, by about 0.6 eV for each Eu atom beyond its usual error, in our test against measurement.", "Beside the open 4f shell of trivalent Ce, Eu or Yb, the gap in r²SCAN+rVV10 usually opens at the 4f levels, and was 4 to 8 times too narrow in our tests on five oxides."], "caution": "Some of these results are doubtful; see the notes after them.", "structure": {"cell": {"a": 9.633, "b": 9.622, "c": 9.932, "beta": 119.43}, "sites": [["Eu", "4e", 0.2327, 0.0579, 0.3681], ["H", "4e", -0.0171, 0.1292, 0.0436], ["H", "4e", 0.043, 0.7344, 0.3545], ["H", "4e", 0.1617, 0.1225, 0.8593], ["H", "4e", 0.2409, 0.1723, 0.0351], ["C", "4e", 0.0694, 0.0162, 0.5827], ["C", "4e", 0.2922, 0.6464, 0.6502], ["C", "4e", 0.3279, 0.7474, 0.0656], ["C", "4e", 0.4509, 0.6588, 0.7815], ["C", "4e", 0.4919, 0.7351, 0.2003], ["O", "4e", 0.0351, 0.0106, 0.6901], ["O", "4e", 0.0409, 0.1823, 0.1399], ["O", "4e", 0.1755, 0.5732, 0.63], ["O", "4e", 0.2022, 0.0443, 0.5971], ["O", "4e", 0.2054, 0.2018, 0.9296], ["O", "4e", 0.2486, 0.6907, 0.9371], ["O", "4e", 0.3874, 0.1642, 0.263], ["O", "4e", 0.4875, 0.1011, 0.5902]], "relaxed_in": "r²SCAN+rVV10", "starting_structure": "a measured one from the Crystallography Open Database"}, "values": {"magnetic_order": "ferromagnetic", "kind_of_order_is_decided_in_this_method": false, "net_moment_μB_per_formula_unit": 6.0, "magnetisation_T": 0.35, "site_moments_μB": {"Eu": 6.1, "O7": -0.03}, "list_of_orders": [{"order": "parallel spins", "energy_meV_per_magnetic_atom": 0}, {"order": "spins opposed in none of the Eu–Eu pairs at 4.62 Å, half at 6.19 Å and all at 6.31 Å", "energy_meV_per_magnetic_atom": 0.3}, {"order": "spins opposed in none of the Eu–Eu pairs at 4.62 Å, half at 6.19 Å and none at 6.31 Å", "energy_meV_per_magnetic_atom": 1.4}, {"order": "spins opposed in half of the Eu–Eu pairs at 4.62 Å, half at 6.19 Å and half at 6.31 Å", "energy_meV_per_magnetic_atom": 1.8}, {"order": "spins opposed in all of the Eu–Eu pairs at 4.62 Å, half at 6.19 Å and all at 6.31 Å", "energy_meV_per_magnetic_atom": 2.0}]}, "ground_state": {"method": "r²SCAN+rVV10", "program": "dft", "energy_above_hull_meV_per_atom": 170}, "notes_on_the_results": {"notes": ["By their coarse meshes of k-points, the list's energies can be several meV off.", "Its Eu has a moment of about 6 μB, which marks it as trivalent, or nearly so. The real trivalent ion has no moment in its ground state, since its orbital moment, which is left out here, cancels its spin. r²SCAN+rVV10 also puts its one empty majority-spin 4f level at or just above the Fermi level, which closes any real gap or makes it far too narrow.", "The magnetic order is undecided, since the lowest states are too close to rank with confidence. One of them has opposed spins and no net moment, and the values are for another.", "This is the lowest state found from 13 collinear starts. The list's distances and energies, per Eu, are from rougher runs with fewer k-points, on the structure relaxed from parallel spins. With the full k-points, and relaxed only where that promised a gain, the best other state lies 0.3 meV per Eu higher. The list leaves out further states, from +2.1 up."]}}